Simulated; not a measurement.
{"material": "amorphous In₀.₆Y₀.₄O₀.₉₁N₀.₃₉ on GaAs", "family": "amorphous insulators on silicon, germanium and other cubic channels", "design": {"channel": "GaAs", "host": "In", "guest": "Y", "share": 0.4, "nitrogen": 0.3}, "what": "one periodic stack of amorphous In₀.₆Y₀.₄O₀.₉₁N₀.₃₉ and GaAs(001), with two interfaces", "formula": "Ga48In37Y25As40N28O63", "method": "A stack is periodic, with two abrupt interfaces on GaAs(001), and has no native oxide, interlayer, hydrogen or fixed charge. Both of the channel's faces end in Ga. The insulator has just enough extra anions to take the electrons of the faces' cut bonds. The insulator was melted and quenched between the faces by the learned potential PET-MAD, with every mass set to 25 u, under restraints that keep the channel whole, its back bonds free of anions, the anions apart and the film unpolarised. Then r²SCAN relaxed it for up to about eight steps at one k-point, with the channel's inner planes held, and lined up the two sides by the potentials at their atoms. The insulator's edges are medians over 6 cells of the glass alone, which PET-MAD quenched and r²SCAN relaxed. They are from PBE0 with 1/ε∞ of exact exchange, in one snapshot of PET-MAD's zero-point and 300 K vibrations. The channel's edges are HSE06's at r²SCAN's lattice, with the valence edge raised as spin–orbit coupling raises r²SCAN's. The code is our DFT code, but for the channel's lattice and spin–orbit shift and the glass's ε∞, which are VASP's.", "check_against_measurements": {"summary": "This method failed its check, against internal photoemission from one group on 12 channels and photoemission from seven groups on silicon. Between channels, a change in the insulator's conduction edge over the channel's valence edge was 0.68 eV off (root mean square), where 0.5 was allowed and predicting no change gives 0.70. A change of insulator was 0.69 eV off for electrons, against 0.64, and 0.87 for holes, against 0.92. Without silica, both were about twice as far off as predicting no change. Against internal photoemission, the conduction edges of insulators other than silica lay 0.5 eV too low on silicon, on average, and 0.5 eV too high on germanium. Barriers for holes were 0.7 eV too high on average, and Al₂O₃'s and HfO₂'s on silicon 0.9 to 2.3 eV too high. Nine of the alloy channels weren't compared, SiGe among them. The channel's gap, which the barrier for electrons subtracts, is unchecked, as are the density, the permittivity and the bonds.", "properties": {}}, "caveats": ["The potential feels no long-range field, and it sets where the ions near the interface end up, and so the interface's dipole. Melting eight pairs again in r²SCAN moved their mean barriers by up to 0.7 eV, and the standard errors leave that out.", "A stack has a gap if r²SCAN gives it over 0.3 eV at its one k-point. The others are averaged in, and the mean is unsound if they are the majority.", "By our own rule, a cell is partly crystallised if its cations' strongest Bragg peak is over half a perfect crystal's. Glassy ones have 0.15 to 0.4 of it, and some lie between.", "The hybrid's gaps of these glasses can miss those of real films by about 2 eV either way. Silica's is 9.9 eV against a measured 8.9 (Afanas'ev and Stesmans, 2000)."], "this_stack": {"electron_barrier_ev": -0.478, "hole_barrier_ev": 1.486, "r2scan_gap_at_one_k_point_ev": 0.72}, "mean_of_all_stacks": {"electron_barrier_ev": -0.629, "hole_barrier_ev": 1.632, "percent_with_a_gap": 80.0}, "partly_crystallised": false, "strongest_bragg_peak_of_the_cations": 0.384, "mean_atom_of_the_channel_faces": {"bonds_to_insulator_anions": 1.875, "bonds_to_insulator_cations": 0.062, "bonds_along_the_face": 0.0, "share_with_under_four_bonds": 0.125}, "largest_force_left_ev_angstrom": 0.08, "quench_ps": 13.8, "structure_from_learned_potential": {"lattice_angstrom": [[11.336, 0.0, 0.0], [0.0, 11.336, 0.0], [0.0, 0.0, 35.324]], "sites_fractional": [["Ga", 0.9817, 0.9706, 0.4061], ["Ga", 0.251, 0.2682, 0.4021], ["Ga", 0.0198, 0.5056, 0.3946], ["Ga", 0.2432, 0.7325, 0.3977], ["Ga", 0.4739, 0.9223, 0.4111], ["Ga", 0.7926, 0.2781, 0.4034], ["Ga", 0.5272, 0.5562, 0.4045], ["Ga", 0.7585, 0.7512, 0.4004], ["As", 0.134, 0.3749, 0.3555], ["As", 0.3746, 0.1111, 0.371], ["As", 0.1206, 0.873, 0.3615], ["As", 0.382, 0.6262, 0.3579], ["As", 0.6282, 0.3821, 0.3688], ["As", 0.8829, 0.1232, 0.3643], ["As", 0.6272, 0.8776, 0.3628], ["As", 0.8788, 0.6259, 0.359], ["Ga", 0.0016, 0.2469, 0.3202], ["Ga", 0.2513, 0.002, 0.3239], ["Ga", 0.0001, 0.752, 0.3203], ["Ga", 0.2567, 0.5033, 0.3185], ["Ga", 0.4982, 0.2467, 0.3271], ["Ga", 0.7502, 0.0059, 0.3221], ["Ga", 0.5055, 0.7546, 0.3201], ["Ga", 0.7479, 0.498, 0.3225], ["As", 0.125, 0.125, 0.2808], ["As", 0.375, 0.375, 0.2808], ["As", 0.125, 0.625, 0.2808], ["As", 0.375, 0.875, 0.2808], ["As", 0.625, 0.125, 0.2808], ["As", 0.875, 0.375, 0.2808], ["As", 0.625, 0.625, 0.2808], ["As", 0.875, 0.875, 0.2808], ["Ga", 0.0, 0.0, 0.2407], ["Ga", 0.25, 0.25, 0.2407], ["Ga", 0.0, 0.5, 0.2407], ["Ga", 0.25, 0.75, 0.2407], ["Ga", 0.5, 0.0, 0.2407], ["Ga", 0.75, 0.25, 0.2407], ["Ga", 0.5, 0.5, 0.2407], ["Ga", 0.75, 0.75, 0.2407], ["As", 0.125, 0.375, 0.2006], ["As", 0.375, 0.125, 0.2006], ["As", 0.125, 0.875, 0.2006], ["As", 0.375, 0.625, 0.2006], ["As", 0.625, 0.375, 0.2006], ["As", 0.875, 0.125, 0.2006], ["As", 0.625, 0.875, 0.2006], ["As", 0.875, 0.625, 0.2006], ["Ga", 0.0, 0.25, 0.1605], ["Ga", 0.25, 0.0, 0.1605], ["Ga", 0.0, 0.75, 0.1605], ["Ga", 0.25, 0.5, 0.1605], ["Ga", 0.5, 0.25, 0.1605], ["Ga", 0.75, 0.0, 0.1605], ["Ga", 0.5, 0.75, 0.1605], ["Ga", 0.75, 0.5, 0.1605], ["As", 0.125, 0.125, 0.1203], ["As", 0.375, 0.375, 0.1203], ["As", 0.125, 0.625, 0.1203], ["As", 0.375, 0.875, 0.1203], ["As", 0.625, 0.125, 0.1203], ["As", 0.875, 0.375, 0.1203], ["As", 0.625, 0.625, 0.1203], ["As", 0.875, 0.875, 0.1203], ["Ga", 0.0005, 0.0005, 0.0783], ["Ga", 0.253, 0.2486, 0.0793], ["Ga", 0.9986, 0.4968, 0.0795], ["Ga", 0.2442, 0.7601, 0.0807], ["Ga", 0.5023, 0.9958, 0.0781], ["Ga", 0.7494, 0.2525, 0.0801], ["Ga", 0.4966, 0.4996, 0.0804], ["Ga", 0.7483, 0.7565, 0.0792], ["As", 0.1265, 0.372, 0.0379], ["As", 0.3736, 0.1203, 0.0371], ["As", 0.1311, 0.8866, 0.0339], ["As", 0.3662, 0.633, 0.0434], ["As", 0.624, 0.3767, 0.0406], ["As", 0.8833, 0.1376, 0.0393], ["As", 0.6392, 0.8895, 0.0343], ["As", 0.8681, 0.6232, 0.0395], ["Ga", 0.0171, 0.2442, 0.9938], ["Ga", 0.2376, 0.0413, 0.988], ["Ga", 0.029, 0.7183, 0.0076], ["Ga", 0.2243, 0.5255, 0.0026], ["Ga", 0.5221, 0.2284, 0.0013], ["Ga", 0.7616, 0.048, 0.9911], ["Ga", 0.5332, 0.7197, 0.0107], ["Ga", 0.7229, 0.5215, 0.9976], ["O", 0.6423, 0.2956, 0.8156], ["In", 0.7192, 0.1641, 0.6926], ["Y", 0.9438, 0.3074, 0.8367], ["N", 0.6044, 0.0998, 0.5402], ["O", 0.9793, 0.7647, 0.7301], ["N", 0.1103, 0.0147, 0.5576], ["Y", 0.1145, 0.6404, 0.8485], ["In", 0.4219, 0.6577, 0.8586], ["O", 0.7656, 0.4431, 0.9538], ["O", 0.2389, 0.975, 0.7806], ["Y", 0.7968, 0.7045, 0.5366], ["N", 0.9281, 0.6889, 0.8804], ["O", 0.9061, 0.2231, 0.6959], ["Y", 0.254, 0.5284, 0.6893], ["Y", 0.0387, 0.9034, 0.7661], ["In", 0.9892, 0.7546, 0.6731], ["In", 0.2296, 0.3001, 0.6322], ["Y", 0.4509, 0.2537, 0.4749], ["Y", 0.3801, 0.5393, 0.7747], ["O", 0.3886, 0.4185, 0.7255], ["O", 0.3765, 0.3952, 0.5086], ["N", 0.5935, 0.608, 0.981], ["O", 0.391, 0.3988, 0.6495], ["O", 0.3858, 0.9208, 0.599], ["In", 0.2513, 0.3528, 0.5499], ["In", 0.2378, 0.9216, 0.896], ["O", 0.3086, 0.0172, 0.9412], ["Y", 0.0023, 0.1237, 0.9135], ["In", 0.0168, 0.878, 0.5906], ["O", 0.9003, 0.4656, 0.6313], ["O", 0.2938, 0.053, 0.8571], ["O", 0.8963, 0.4798, 0.7238], ["O", 0.1935, 0.5547, 0.7477], ["O", 0.1278, 0.8354, 0.4891], ["In", 0.0233, 0.7203, 0.4539], ["O", 0.2825, 0.5577, 0.8311], ["Y", 0.056, 0.5727, 0.6059], ["In", 0.2389, 0.316, 0.7445], ["O", 0.1691, 0.5778, 0.5063], ["Y", 0.9466, 0.499, 0.925], ["O", 0.5824, 0.8416, 0.6451], ["In", 0.1433, 0.0997, 0.8236], ["In", 0.5177, 0.7781, 0.5818], ["N", 0.2276, 0.4699, 0.5962], ["Y", 0.9972, 0.5925, 0.7617], ["Y", 0.2618, 0.4813, 0.4587], ["O", 0.7926, 0.2143, 0.4509], ["N", 0.4249, 0.7763, 0.5243], ["Y", 0.4355, 0.1633, 0.9064], ["O", 0.0944, 0.2364, 0.8668], ["O", 0.1515, 0.3138, 0.4425], ["O", 0.56, 0.9081, 0.4575], ["In", 0.2701, 0.0295, 0.7245], ["O", 0.0574, 0.0409, 0.4499], ["O", 0.5705, 0.0687, 0.7895], ["In", 0.2489, 0.9641, 0.4621], ["Y", 0.5458, 0.484, 0.532], ["N", 0.5675, 0.1614, 0.6474], ["Y", 0.7576, 0.5014, 0.4606], ["In", 0.7257, 0.9236, 0.7578], ["Y", 0.4344, 0.9705, 0.82], ["O", 0.5329, 0.04, 0.8683], ["In", 0.0035, 0.4902, 0.5197], ["O", 0.0146, 0.4932, 0.8181], ["O", 0.0919, 0.6046, 0.6656], ["In", 0.2587, 0.8216, 0.6377], ["In", 0.52, 0.6978, 0.6855], ["N", 0.8621, 0.7419, 0.6269], ["N", 0.1342, 0.6116, 0.421], ["O", 0.6278, 0.3427, 0.5614], ["O", 0.3468, 0.9355, 0.6818], ["O", 0.0483, 0.7629, 0.8065], ["O", 0.3818, 0.3197, 0.8765], ["N", 0.7817, 0.6044, 0.7858], ["N", 0.8884, 0.1223, 0.5242], ["O", 0.8993, 0.6272, 0.4841], ["In", 0.9893, 0.183, 0.7489], ["O", 0.5121, 0.5403, 0.8927], ["In", 0.4832, 0.2982, 0.6861], ["O", 0.9049, 0.8643, 0.5405], ["O", 0.4885, 0.7906, 0.8242], ["N", 0.1163, 0.2592, 0.7865], ["O", 0.8947, 0.8387, 0.4265], ["N", 0.651, 0.6513, 0.4265], ["In", 0.0089, 0.9804, 0.5072], ["O", 0.8491, 0.1794, 0.876], ["O", 0.1089, 0.1261, 0.9708], ["O", 0.9624, 0.3019, 0.9471], ["In", 0.9782, 0.3945, 0.6789], ["N", 0.8733, 0.9758, 0.8048], ["O", 0.3186, 0.514, 0.9597], ["O", 0.3634, 0.3438, 0.7966], ["N", 0.0858, 0.3179, 0.5259], ["O", 0.5278, 0.5483, 0.8173], ["O", 0.3766, 0.3378, 0.428], ["O", 0.0851, 0.0457, 0.7179], ["Y", 0.6821, 0.1291, 0.8448], ["O", 0.8449, 0.0689, 0.9469], ["In", 0.7503, 0.5796, 0.6251], ["O", 0.4543, 0.2829, 0.9579], ["N", 0.3375, 0.2153, 0.586], ["Y", 0.5168, 0.2464, 0.7711], ["In", 0.4024, 0.5404, 0.6118], ["Y", 0.7312, 0.2487, 0.5133], ["In", 0.5228, 0.7216, 0.4706], ["In", 0.019, 0.1858, 0.5644], ["O", 0.0617, 0.2067, 0.6216], ["O", 0.8525, 0.4266, 0.8763], ["In", 0.2133, 0.6281, 0.9291], ["N", 0.6348, 0.3034, 0.7215], ["O", 0.9222, 0.5859, 0.5619], ["N", 0.2688, 0.7438, 0.8866], ["N", 0.0885, 0.8964, 0.6469], ["O", 0.6094, 0.3681, 0.4815], ["Y", 0.4979, 0.4694, 0.9474], ["O", 0.121, 0.5012, 0.8944], ["In", 0.479, 0.9992, 0.6472], ["O", 0.8557, 0.0087, 0.6126], ["N", 0.9524, 0.072, 0.7998], ["N", 0.0948, 0.6098, 0.9751], ["Y", 0.9922, 0.0727, 0.6605], ["In", 0.7685, 0.0058, 0.5576], ["Y", 0.9851, 0.255, 0.4683], ["O", 0.8617, 0.3878, 0.5001], ["In", 0.9293, 0.8533, 0.8519], ["N", 0.577, 0.5975, 0.5889], ["Y", 0.76, 0.2584, 0.9307], ["N", 0.3615, 0.6728, 0.6534], ["N", 0.1577, 0.3435, 0.6877], ["O", 0.1553, 0.7408, 0.5825], ["N", 0.3378, 0.8384, 0.4281], ["In", 0.8382, 0.5793, 0.8407], ["O", 0.4311, 0.572, 0.4489], ["O", 0.6452, 0.1529, 0.9759], ["In", 0.7627, 0.8863, 0.6506], ["O", 0.0629, 0.9692, 0.8776], ["In", 0.5073, 0.9614, 0.5128], ["O", 0.6665, 0.5797, 0.6766], ["In", 0.5424, 0.3988, 0.8538], ["In", 0.289, 0.0545, 0.5591], ["Y", 0.233, 0.3719, 0.8448], ["O", 0.6114, 0.2606, 0.8923], ["In", 0.5319, 0.207, 0.5873], ["O", 0.6579, 0.6116, 0.5046], ["In", 0.6206, 0.7069, 0.7878], ["Y", 0.7033, 0.4998, 0.7318], ["N", 0.5264, 0.6385, 0.7409], ["N", 0.3521, 0.0727, 0.4988], ["In", 0.2401, 0.7343, 0.5292], ["N", 0.7916, 0.9919, 0.701], ["O", 0.9069, 0.405, 0.4213], ["O", 0.3726, 0.1793, 0.7267], ["O", 0.6634, 0.8496, 0.5527]]}, "structure_after_r2scan": {"lattice_angstrom": [[11.336, 0.0, 0.0], [0.0, 11.336, 0.0], [0.0, 0.0, 35.324]], "sites_fractional": [["Ga", 0.976, 0.9675, 0.4062], ["Ga", 0.245, 0.2648, 0.4024], ["Ga", 0.0151, 0.5015, 0.3949], ["Ga", 0.2373, 0.7286, 0.3978], ["Ga", 0.4674, 0.92, 0.4114], ["Ga", 0.7893, 0.2744, 0.4032], ["Ga", 0.5214, 0.552, 0.4048], ["Ga", 0.7525, 0.7476, 0.4006], ["As", 0.1315, 0.3729, 0.3556], ["As", 0.371, 0.108, 0.3715], ["As", 0.1165, 0.8707, 0.3618], ["As", 0.379, 0.6245, 0.3582], ["As", 0.6251, 0.3799, 0.3692], ["As", 0.8803, 0.1209, 0.3642], ["As", 0.6234, 0.8765, 0.3633], ["As", 0.8754, 0.6236, 0.3593], ["Ga", 0.9997, 0.2449, 0.3203], ["Ga", 0.249, 0.9995, 0.3239], ["Ga", 0.9973, 0.7494, 0.3202], ["Ga", 0.2546, 0.5016, 0.3186], ["Ga", 0.4959, 0.2449, 0.3272], ["Ga", 0.748, 0.0033, 0.3222], ["Ga", 0.5035, 0.7531, 0.3203], ["Ga", 0.7452, 0.4955, 0.3225], ["As", 0.125, 0.125, 0.2808], ["As", 0.375, 0.375, 0.2808], ["As", 0.125, 0.625, 0.2808], ["As", 0.375, 0.875, 0.2808], ["As", 0.625, 0.125, 0.2808], ["As", 0.875, 0.375, 0.2808], ["As", 0.625, 0.625, 0.2808], ["As", 0.875, 0.875, 0.2808], ["Ga", 0.0, 0.0, 0.2407], ["Ga", 0.25, 0.25, 0.2407], ["Ga", 0.0, 0.5, 0.2407], ["Ga", 0.25, 0.75, 0.2407], ["Ga", 0.5, 0.0, 0.2407], ["Ga", 0.75, 0.25, 0.2407], ["Ga", 0.5, 0.5, 0.2407], ["Ga", 0.75, 0.75, 0.2407], ["As", 0.125, 0.375, 0.2006], ["As", 0.375, 0.125, 0.2006], ["As", 0.125, 0.875, 0.2006], ["As", 0.375, 0.625, 0.2006], ["As", 0.625, 0.375, 0.2006], ["As", 0.875, 0.125, 0.2006], ["As", 0.625, 0.875, 0.2006], ["As", 0.875, 0.625, 0.2006], ["Ga", 0.0, 0.25, 0.1605], ["Ga", 0.25, 0.0, 0.1605], ["Ga", 0.0, 0.75, 0.1605], ["Ga", 0.25, 0.5, 0.1605], ["Ga", 0.5, 0.25, 0.1605], ["Ga", 0.75, 0.0, 0.1605], ["Ga", 0.5, 0.75, 0.1605], ["Ga", 0.75, 0.5, 0.1605], ["As", 0.125, 0.125, 0.1203], ["As", 0.375, 0.375, 0.1203], ["As", 0.125, 0.625, 0.1203], ["As", 0.375, 0.875, 0.1203], ["As", 0.625, 0.125, 0.1203], ["As", 0.875, 0.375, 0.1203], ["As", 0.625, 0.625, 0.1203], ["As", 0.875, 0.875, 0.1203], ["Ga", 0.0014, 0.9999, 0.0783], ["Ga", 0.2534, 0.2476, 0.0792], ["Ga", 0.9995, 0.4963, 0.0795], ["Ga", 0.2445, 0.7595, 0.0807], ["Ga", 0.5024, 0.9955, 0.0782], ["Ga", 0.7497, 0.2519, 0.0801], ["Ga", 0.4969, 0.4997, 0.0804], ["Ga", 0.7491, 0.7554, 0.0791], ["As", 0.1268, 0.3711, 0.0382], ["As", 0.3741, 0.1193, 0.0371], ["As", 0.1322, 0.8854, 0.0339], ["As", 0.3663, 0.6325, 0.0434], ["As", 0.6238, 0.3761, 0.0406], ["As", 0.8844, 0.1374, 0.0398], ["As", 0.6397, 0.8891, 0.0344], ["As", 0.8687, 0.6216, 0.0395], ["Ga", 0.0188, 0.2413, 0.9941], ["Ga", 0.2393, 0.0381, 0.9879], ["Ga", 0.031, 0.7157, 0.0078], ["Ga", 0.2255, 0.524, 0.003], ["Ga", 0.5231, 0.2262, 0.0012], ["Ga", 0.7629, 0.0458, 0.992], ["Ga", 0.5341, 0.719, 0.0109], ["Ga", 0.7246, 0.5198, 0.9977], ["O", 0.6419, 0.282, 0.8156], ["In", 0.7103, 0.1545, 0.6928], ["Y", 0.9436, 0.2972, 0.8369], ["N", 0.5956, 0.0908, 0.5411], ["O", 0.9749, 0.7554, 0.7307], ["N", 0.101, 0.0078, 0.5576], ["Y", 0.114, 0.6338, 0.8483], ["In", 0.4222, 0.6475, 0.859], ["O", 0.7673, 0.4394, 0.9545], ["O", 0.2309, 0.9664, 0.7815], ["Y", 0.7905, 0.6974, 0.5362], ["N", 0.9299, 0.6804, 0.8811], ["O", 0.8981, 0.2128, 0.6966], ["Y", 0.2463, 0.5202, 0.6894], ["Y", 0.0253, 0.8972, 0.7674], ["In", 0.9807, 0.7452, 0.6737], ["In", 0.2228, 0.2911, 0.6327], ["Y", 0.4412, 0.2486, 0.4748], ["Y", 0.3769, 0.5309, 0.7745], ["O", 0.3816, 0.4134, 0.7247], ["O", 0.368, 0.3893, 0.5092], ["N", 0.5948, 0.6064, 0.9817], ["O", 0.3855, 0.3884, 0.6488], ["O", 0.3758, 0.9133, 0.5996], ["In", 0.2418, 0.3458, 0.55], ["In", 0.2372, 0.915, 0.8958], ["O", 0.3084, 0.0131, 0.9408], ["Y", 0.0041, 0.1168, 0.9144], ["In", 0.0096, 0.8699, 0.5906], ["O", 0.8934, 0.4553, 0.6312], ["O", 0.2922, 0.0447, 0.8565], ["O", 0.8922, 0.47, 0.7238], ["O", 0.1887, 0.5473, 0.748], ["O", 0.1203, 0.8295, 0.4889], ["In", 0.0155, 0.7159, 0.4534], ["O", 0.2821, 0.5502, 0.8311], ["Y", 0.0483, 0.5646, 0.606], ["In", 0.2342, 0.3087, 0.7451], ["O", 0.1611, 0.5695, 0.5069], ["Y", 0.9478, 0.4933, 0.9256], ["O", 0.5733, 0.8339, 0.645], ["In", 0.1394, 0.0916, 0.8234], ["In", 0.5094, 0.7702, 0.5818], ["N", 0.2193, 0.4612, 0.5971], ["Y", 0.9927, 0.5837, 0.7619], ["Y", 0.2552, 0.4786, 0.4586], ["O", 0.7877, 0.2088, 0.4506], ["N", 0.4169, 0.7714, 0.5243], ["Y", 0.4385, 0.1562, 0.9065], ["O", 0.0958, 0.2287, 0.867], ["O", 0.1452, 0.3086, 0.4431], ["O", 0.5527, 0.9046, 0.458], ["In", 0.2614, 0.0215, 0.7256], ["O", 0.0503, 0.0368, 0.4504], ["O", 0.5696, 0.0545, 0.7882], ["In", 0.24, 0.9596, 0.4618], ["Y", 0.5379, 0.4766, 0.5319], ["N", 0.5581, 0.1532, 0.6479], ["Y", 0.7493, 0.4939, 0.4601], ["In", 0.7163, 0.9199, 0.7594], ["Y", 0.4331, 0.9602, 0.8208], ["O", 0.5338, 0.0321, 0.8678], ["In", 0.9935, 0.4839, 0.5198], ["O", 0.0121, 0.4866, 0.8185], ["O", 0.0837, 0.5958, 0.6656], ["In", 0.2505, 0.8128, 0.6387], ["In", 0.5144, 0.6882, 0.6858], ["N", 0.853, 0.7331, 0.6277], ["N", 0.1289, 0.6081, 0.4212], ["O", 0.6189, 0.3342, 0.5611], ["O", 0.3373, 0.9278, 0.6826], ["O", 0.041, 0.7568, 0.8073], ["O", 0.3855, 0.31, 0.8755], ["N", 0.7794, 0.5906, 0.7866], ["N", 0.8786, 0.1146, 0.5251], ["O", 0.893, 0.6203, 0.4837], ["In", 0.9839, 0.1748, 0.7489], ["O", 0.5161, 0.5324, 0.8931], ["In", 0.4764, 0.2916, 0.6868], ["O", 0.898, 0.8567, 0.5406], ["O", 0.4884, 0.7811, 0.8248], ["N", 0.1103, 0.2507, 0.7865], ["O", 0.8893, 0.8355, 0.4263], ["N", 0.6448, 0.6478, 0.4268], ["In", 0.9995, 0.9737, 0.5073], ["O", 0.8511, 0.1717, 0.8771], ["O", 0.1099, 0.1226, 0.9717], ["O", 0.9647, 0.2978, 0.9473], ["In", 0.9712, 0.3829, 0.6787], ["N", 0.8633, 0.9707, 0.8068], ["O", 0.3216, 0.5126, 0.9605], ["O", 0.3578, 0.3342, 0.7959], ["N", 0.0752, 0.3117, 0.5266], ["O", 0.5258, 0.5358, 0.817], ["O", 0.3697, 0.3352, 0.4282], ["O", 0.0768, 0.0365, 0.7181], ["Y", 0.6871, 0.1167, 0.8448], ["O", 0.8468, 0.0655, 0.948], ["In", 0.7442, 0.5704, 0.6253], ["O", 0.4559, 0.278, 0.9574], ["N", 0.3287, 0.2073, 0.5861], ["Y", 0.5137, 0.2345, 0.7719], ["In", 0.3939, 0.5324, 0.6123], ["Y", 0.7233, 0.2405, 0.5131], ["In", 0.518, 0.7165, 0.4707], ["In", 0.0094, 0.1787, 0.5649], ["O", 0.0525, 0.1983, 0.6221], ["O", 0.8531, 0.4168, 0.8774], ["In", 0.2133, 0.6229, 0.9291], ["N", 0.6284, 0.2943, 0.7222], ["O", 0.911, 0.5763, 0.5626], ["N", 0.2693, 0.7368, 0.8863], ["N", 0.0797, 0.8864, 0.6471], ["O", 0.6011, 0.3606, 0.4813], ["Y", 0.5001, 0.4656, 0.9483], ["O", 0.1234, 0.4951, 0.8947], ["In", 0.4692, 0.9908, 0.6477], ["O", 0.8452, 0.0008, 0.6136], ["N", 0.9447, 0.0711, 0.8011], ["N", 0.0953, 0.6054, 0.9754], ["Y", 0.9835, 0.0631, 0.6605], ["In", 0.7589, 0.9973, 0.5585], ["Y", 0.9786, 0.2488, 0.4682], ["O", 0.8519, 0.3815, 0.5004], ["In", 0.9247, 0.8464, 0.8533], ["N", 0.565, 0.5884, 0.5892], ["Y", 0.763, 0.2543, 0.9308], ["N", 0.3549, 0.665, 0.654], ["N", 0.1511, 0.3342, 0.688], ["O", 0.1461, 0.7325, 0.5821], ["N", 0.331, 0.8358, 0.428], ["In", 0.8387, 0.57, 0.8417], ["O", 0.4246, 0.5679, 0.4491], ["O", 0.6484, 0.152, 0.9769], ["In", 0.7539, 0.877, 0.6512], ["O", 0.062, 0.9613, 0.8783], ["In", 0.4968, 0.9568, 0.5129], ["O", 0.6584, 0.5672, 0.6763], ["In", 0.5478, 0.3897, 0.8545], ["In", 0.2799, 0.0465, 0.5593], ["Y", 0.234, 0.3649, 0.8461], ["O", 0.6148, 0.2501, 0.8923], ["In", 0.5232, 0.1998, 0.5878], ["O", 0.6511, 0.6038, 0.5048], ["In", 0.6203, 0.6947, 0.7888], ["Y", 0.6999, 0.4896, 0.7319], ["N", 0.5248, 0.6306, 0.7415], ["N", 0.342, 0.068, 0.4989], ["In", 0.2312, 0.7279, 0.529], ["N", 0.7793, 0.9822, 0.7018], ["O", 0.9016, 0.4008, 0.4215], ["O", 0.3656, 0.171, 0.7274], ["O", 0.6581, 0.839, 0.5541]]}, "definitions": "The barrier for holes is the channel's valence edge less the insulator's, and that for electrons is the insulator's conduction edge less the channel's. By our own rule, the glass's valence edge passes over one filled level for every 20 anions, which in oxides usually puts it 0.2 to 0.7 eV under the highest, and with nitrogen can put it further. Its conduction edge passes over up to as many empty levels that are spread over fewer than ten atoms.", "run_times": ["r²SCAN and HSE06 on the channel's crystal in our DFT code (8 atoms): 46 s on 16 vCPUs (Intel Xeon).", "melt, quench and vibrations of the glass with PET-MAD, 6 runs (115 atoms): 1,806 to 2,741 s each on 4 vCPUs (AMD EPYC).", "r²SCAN relaxation of the glass in our DFT code, 6 runs (115 atoms): 207 to 934 s each on 16 vCPUs (AMD EPYC, Intel Xeon).", "levels of the glass in our DFT code, once with HSE06 and twice with dielectric-dependent PBE0, 6 runs (115 atoms): 429 to 728 s each on 16 vCPUs (AMD EPYC, Intel Xeon).", "melt and quench of the insulator on the channel with PET-MAD, 10 runs (241 atoms): 912 to 1,546 s each on 16 vCPUs (AMD EPYC).", "r²SCAN relaxation of the stack in our DFT code, 10 runs (241 atoms): 264 to 825 s each on 16 vCPUs (AMD EPYC, Intel Xeon)."]}